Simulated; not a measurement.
{"formula": "KHg2AlBr4", "space_group": "P1", "property": "refractive index and optical absorption", "method": {"name": "r²SCAN+rVV10 by independent particles, moved to HSE06's gap, without excitons, local fields, phonons or spin–orbit coupling", "program": "dft", "known_error": "In our tests on 54 crystals with direct gaps over 1.2 eV, it missed the refractive index measured below the gap by 3% on average, while Abbe numbers were about a quarter too high, and absorption near the edge was often only half the measured."}, "notes": ["If p, d or f levels of Hg form a band edge, spin–orbit coupling mixes them, which can shrink the spread between polarisations.", "The onsets share the error of HSE06's gap. In our tests on 150 semiconductors to which it gave 1 to 4 eV, HSE06 missed the measured gap by 0.3 eV on average, and was up to about 1 eV too narrow in ionic ones.", "Coordinates of k are in the reciprocal axes of the conventional cell.", "The remaining notes are on the crystal's structure and ground state.", "The gap of a halide in r²SCAN+rVV10 is typically 25 to 35% too narrow, by our tests.", "With spin–orbit coupling a gap in r²SCAN+rVV10 is usually too narrow, so it needn't be nearer the real one than the gap without."], "caution": "Some of these results are doubtful; see the notes after them.", "structure": {"cell": {"a": 6.401, "b": 6.896, "c": 7.123, "alpha": 72.3, "beta": 64.04, "gamma": 84.83}, "sites": [["K", "1a", 0, 0, 0], ["Hg", "1a", 0.4173, 0.2178, 0.4839], ["Hg", "1a", 0.9559, 0.216, 0.4036], ["Al", "1a", 0.6429, 0.5521, 0.8387], ["Br", "1a", 0.0053, 0.5774, 0.8279], ["Br", "1a", 0.3743, 0.6834, 0.1072], ["Br", "1a", 0.5393, 0.2076, 0.9454], ["Br", "1a", 0.6512, 0.7003, 0.499]], "relaxed_in": "r²SCAN+rVV10", "starting_structure": "a calculated one from the Alexandria database"}, "values": {"refractive_index_at_long_wavelengths": 2.05, "electronic_permittivity": 4.21, "refractive_index_at_589_nm": 2.29, "refractive_index_at_589_nm_by_polarisation": {"perpendicular to the ac plane": 1.97, "at 26° from c": 2.02, "along a": 2.79}, "birefringence_at_long_wavelengths": 0.372, "birefringence_at_589_nm": 0.813, "abbe_number": null, "onset_of_direct_absorption_at_1_per_μm_eV": 2.4, "onset_above_band_gap_eV": 0.0, "onset_of_direct_absorption_at_10_per_μm_eV": 2.58, "direct_absorption_at_589_nm_per_μm": 0, "efficiency_of_an_ideal_solar_cell_0.5_μm_thick_by_direct_absorption_percent": 14.4}, "ground_state": {"method": "r²SCAN+rVV10", "program": "dft", "energy_above_hull_meV_per_atom": 111, "magnetic_order": "none"}, "notes_on_the_results": {"notes": ["Every transition is moved up by 0.16 eV, which makes the least direct gap 2.40 eV, as in HSE06. That is also its band gap.", "The transition across r²SCAN+rVV10's least direct gap, at the zone-boundary point k = (0, 0, 0.5), is allowed: its Kane energy 2|p|²/m is 3.92 eV, as a mean over polarisations.", "Some polarisation reaches 1 per μm at 2.40 eV, and at 4.15 eV all of them do, a spread of 1.74 eV. The first polarisation lies along a and the last at 40° from b, 89° apart.", "Up to 9 eV, the mean ε₂, smoothed by 0.1 eV, has peaks of 4.3 at 2.8 eV, 4.2 at 5.5 eV and 4.5 at 8.3 eV.", "The mean index rises by 0.4289 from 656 to 486 nm, for an Abbe number of 3.0, which doesn't count, since the crystal absorbs at or near those wavelengths.", "Sunlight (AM1.5G) offers 7.5 mA/cm² above the band gap of 2.40 eV, of which a film 500 nm thick on a mirror, with no reflection at its front, absorbs 7.4. With only the radiative loss of a perfect absorber with that gap, a film's efficiency would be 14.4%.", "Spin–orbit coupling, which is left out, narrows the least direct gap by 0.14 eV, and may move the onsets by as much.", "The remaining notes are on the crystal's structure and ground state.", "The crystal's relaxation moved far from the starting structure."]}, "run_times": {"this_property": ["HSE06 single point with band energies (8 atoms, 48 k-points, bands at 3 k-points): 38 s on 16 vCPUs (Intel Xeon).", "r²SCAN+rVV10 single point with independent-particle optics (8 atoms, 64 k-points, 87 bands, k·p interpolation between the k-points): 2.0 min on 4 vCPUs (Intel Xeon).", "r²SCAN+rVV10 single point with independent-particle optics (8 atoms, 64 k-points, 1 k-point for the optics, 17 empty bands): 66 s on 4 vCPUs (Intel Xeon).", "Together these used 23 vCPU-minutes."]}}